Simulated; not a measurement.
{"formula": "Mg2Zn6Ga", "space_group": "P-3m1", "property": "optical response and colour of a metal", "method": {"name": "r²SCAN", "program": "dft", "known_error": "In our tests on 21 metals, its reflectance near 633 nm missed the measured one by 4 percentage points in the median, but by 19 to 28 in copper, TiN and AuAl₂, and in an earlier test by 38 in VN."}, "notes": ["The spectrum is that of independent particles, without local fields or spin–orbit coupling. The free electrons' damping isn't calculated, but taken as 0.1 eV. The transitions between bands are smeared by 0.1 eV, and their lifetimes, which would smooth peaks and dips, are left out.", "A reflectance is a flat surface's at normal incidence, and the colour is that of its mirror reflection in daylight. They and ε are means over polarisations. The film is free-standing and has that mean ε, and the sunlight is AM1.5G. The sphere is far smaller than the wavelength, and a value for a range is a mean over photon energy.", "The lowest plasmon is taken as the first energy at which ε₁ rises through zero with an ε₂ under 2, or under 5 if that zero is sharp. The strongest peak of energy loss can lie far higher. Over 8 eV ε₁ often grazes zero, so the plasmon can be many eV wide, and another zero could have counted. Its energy hasn't been tested against measurement."], "structure": {"cell": {"a": 5.22, "c": 6.231}, "sites": [["Mg", "2d", "1/3", "2/3", 0.1039], ["Zn", "6i", 0.1719, 0.8281, 0.6675], ["Ga", "1a", 0, 0, 0]], "relaxed_in": "r²SCAN", "starting_structure": "a calculated one from the Alexandria database"}, "values": {"unscreened_plasma_energy_of_free_electrons_eV": 5.93, "least_unscreened_plasma_energy_over_polarisations_eV": 5.51, "polarisation_of_plasmon_and_onset": "along c", "lowest_plasmon_eV": 12.34, "interband_onset_eV": null, "reflectance_percent": {"450 nm": 82, "550 nm": 81, "633 nm": 79, "650 nm": 79}, "permittivity_at_633_nm": {"ε1": -34, "ε2": 42}, "interband_ε2": {"0.5 eV": 89, "0.75 eV": 63, "1 eV": 79, "1.25 eV": 64, "1.5 eV": 72, "2 eV": 39, "3 eV": 10, "5 eV": 2.0}, "plasmonic_quality_−ε1/ε2_at_633_nm": 0.8, "colour_CIELAB": {"L*": 92, "a*": -1, "b*": -1, "C*": 1}, "sunlight_absorbed_by_an_opaque_piece_percent": 22, "daylight_through_a_10_nm_film_percent": 9, "width_of_hyperbolic_range_eV": 0.0, "absorption_of_a_small_sphere_in_water_um2_per_um3": {"400 to 700 nm": 5.6, "700 to 1350 nm": 2.0}, "mean_interband_ε2_from_800_to_2500_nm": 70}, "ground_state": {"method": "r²SCAN", "program": "dft", "energy_above_hull_meV_per_atom": 55, "magnetic_order": "none"}, "notes_on_the_results": {"notes": ["The free electrons' plasma energy is 5.93 eV (5.5 across c and 6.7 along c). The plasmon is given for light polarised along c, where the crystal conducts best. That polarisation's ε₁ first rises through zero at 1.40 eV, but with an ε₂ of 57 that is too damped to count as a plasmon. The lowest zero that is sharp, or has little loss, is the plasmon at 12.34 eV.", "Up to 8 eV, the mean ε₂ of the transitions between bands has a local peak of 80 at 1.0 eV. For light polarised along c, the ε₂ of the transitions between bands is already over 1 at 0.3 eV, the lowest energy that is looked at, so no onset is given. A clear window, in which it stays under 1 just above the plasmon, is looked for only where the plasmon lies under 5 eV.", "The absorption of a small sphere of it in water has no strong, clear peak between 0.5 and 5 eV, but rises to 84 μm² per μm³ by 5 eV. The sphere's plasmon needs ε₁ near −3.5 and a small ε₂.", "From 0.79 eV to 1.04 eV, ε₁ is negative for one polarisation and positive for another, and that is the widest of several such stretches. But to count as hyperbolic it has to be larger in size than ε₂ in both, and no such range is 0.05 eV wide. Within that stretch it comes nearest at 0.92 eV, where ε is 11 + 81i across c and −25 + 69i along c."]}, "run_times": {"this_property": ["r²SCAN single point with independent-particle optics (9 atoms, 525 k-points, 101 bands, k·p interpolation between the k-points): 61 s on 4 vCPUs (AMD EPYC)."]}}